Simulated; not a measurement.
{"material": "amorphous SiO₂/largely crystalline HfO₂ with an oxide layer of 75% La and 25% Ba", "family": "dipole layers between amorphous silica and largely crystalline hafnia", "design": {"dopant": "La", "codopant": "Ba", "share": 25}, "added_cations_1e14_per_cm2": {"Ba": 1.81, "La": 5.44}, "method": "Learned potentials made this structure. NEP89 quenched the two films, and PET-MAD relaxed them, and then, with every mass set to 25 u, melted the middle of the stack at 5000 K, held it at 3200 K for 4.5 ps, cooled it to 1400 K in 9 ps and then to 100 K, and relaxed it. r²SCAN at 500 eV (PAW, Γ point, dipole correction) then relaxed it for up to 12 steps, towards 0.12 eV/Å. Atoms tagged 0 stayed where the potentials put them, and those tagged 2 moved as one body. The undoped stacks' and crystalline oxides' values were calculated beforehand in the DFT code, with the same PAW files. A threshold shift is the vacuum step of a blank, which is the same stack with a layer of HfO₂, less this stack's.", "check_against_measurements": "This method missed its check: for six elements, differences between mean shifts were 0.32 V off, where 0.25 was allowed and predicting no change gives 0.44. That supports a large change's direction, and not its size. The other quantities are unchecked. No measured shift was compared for Ba.", "limits": "There is no silicon channel, gate metal or fixed charge, and the layer was put at the interface by hand. The potentials have no explicit long-range electrostatics. PET-MAD's energies favour large dipoles more than r²SCAN's do, so it probably exaggerates differences between layers. The slab's free faces can set its gap. The melt's height is fixed by an assumed volume for each oxide, which the added thickness mostly repeats.", "note": "This is one small glass. Its step scatters from glass to glass by 0.6 to 1.2 V, depending on the layer, so only the mean of many is a prediction. A state's shares are as the DFT code divides it among the atoms, and another division would give other shares.", "zero_of_the_shifts": "The blank only adds HfO₂ to HfO₂, which should shift nothing, yet its vacuum step lies 0.26 ± 0.05 V from that of the stack with no layer, for an unknown cause. So the zero of these shifts is unsure by about that much, and those from the blank were mostly more negative than the measured ones.", "threshold_shift_of_all_cells_V": {"mean": -0.888, "standard_error": 0.074, "cells": 128, "mean_from_the_stack_with_no_layer": -0.624}, "r2SCAN": {"vacuum_step_hafnia_less_silica_eV": -2.312, "slab_gap_eV": 3.915, "highest_filled_state_shares": {"Si": 0.01, "O": 0.95, "Hf": 0.0, "Ba": 0.01, "La": 0.02}, "lowest_empty_state_shares": {"Si": 0.01, "O": 0.46, "Hf": 0.5, "Ba": 0.0, "La": 0.03}, "threshold_shift_V": 0.618, "largest_force_left_eV_per_angstrom": 0.109, "dopants": {"Ba": {"effective_coordination_number": 6.28, "oxygen_bond_angstrom": 2.778, "share_of_its_oxygens_on_Si": 0.79, "share_of_its_oxygens_on_Hf": 0.29}, "La": {"effective_coordination_number": 5.02, "oxygen_bond_angstrom": 2.403, "share_of_its_oxygens_on_Si": 0.74, "share_of_its_oxygens_on_Hf": 0.33}}, "Si_O_Si_bridges": 37, "oxygens_on_one_Si": 22, "O_O_bonds": 0}, "structure_from_the_learned_potentials": {"cell_angstrom": [10.5, 10.5, 30.0], "elements": "Si O O O O O Si O O O O O Si Si O Si O O O Si O O O Si O Si Si Si O O Si Si O Si Si Si O O O Si Si O Si O O Si O O O O O Si O Si O O O O Si O Si O Si O O O O O O O O O O O O O O O Hf Hf O O O O O Hf Hf Hf Hf O O O O O O O Hf O Hf Hf O Hf O Hf Hf O O O O O Hf O O O O O O Hf O O O Hf O O Hf Hf O Hf O O Hf O Hf Hf O Hf O O O O O O Hf Hf Ba O La O O O O O Ba La O O O O O La La La La", "tags": "1101111100111111100001001000011101100010000010000010101010100010111001111112221212212121112122112122222122211121121221121211111222122122111222111111111111111111111", "positions_angstrom": [[1.916, 0.367, 13.558], [3.893, 3.766, 18.81], [5.498, 1.942, 7.961], [7.609, 1.746, 17.126], [0.432, 0.952, 13.744], [3.746, 7.261, 10.363], [2.474, 6.641, 9.615], [10.015, 8.38, 14.363], [8.62, 5.064, 6.861], [3.021, 6.167, 8.167], [5.198, 1.034, 12.354], [7.476, 5.157, 11.748], [4.911, 8.301, 10.78], [6.099, 0.601, 13.719], [1.991, 5.441, 10.587], [6.873, 7.072, 17.048], [9.089, 3.728, 18.949], [2.45, 4.68, 5.958], [6.457, 4.384, 8.19], [3.416, 8.642, 6.422], [3.221, 0.674, 7.601], [8.342, 5.825, 9.334], [1.993, 8.897, 7.218], [6.089, 3.212, 7.138], [8.33, 3.723, 13.887], [8.752, 9.887, 7.483], [2.376, 6.126, 6.652], [6.188, 8.374, 7.973], [5.011, 3.895, 6.135], [3.918, 1.704, 10.099], [0.969, 5.434, 11.854], [3.966, 0.667, 11.35], [9.232, 0.253, 6.184], [8.616, 5.982, 10.9], [0.95, 7.91, 13.803], [0.744, 7.982, 7.744], [3.233, 3.182, 7.954], [9.786, 8.64, 7.656], [1.172, 7.59, 9.286], [7.53, 5.58, 7.977], [8.826, 3.444, 6.762], [0.48, 1.343, 7.801], [0.002, 1.269, 6.241], [3.533, 9.895, 5.392], [9.966, 5.104, 11.288], [3.462, 3.5, 6.354], [7.404, 2.807, 6.291], [4.726, 8.61, 7.355], [8.807, 0.345, 8.802], [3.287, 2.171, 5.447], [5.824, 1.813, 14.746], [3.953, 1.818, 8.502], [1.954, 9.204, 13.489], [2.821, 0.724, 5.994], [2.92, 0.914, 14.681], [9.991, 2.781, 5.834], [7.651, 0.317, 13.404], [9.069, 2.975, 8.304], [7.424, 5.017, 13.384], [6.768, 6.92, 7.555], [9.789, 1.638, 8.861], [0.836, 6.633, 6.814], [3.337, 3.71, 17.203], [7.237, 9.408, 7.309], [4.084, 9.706, 10.764], [10.203, 1.893, 10.379], [0.975, 6.933, 12.497], [3.229, 7.18, 5.741], [1.272, 0.677, 5.48], [1.299, 4.178, 12.8], [5.442, 9.79, 14.488], [6.047, 8.432, 9.597], [0.966, 1.812, 20.816], [8.987, 5.359, 20.957], [1.093, 6.932, 18.639], [10.096, 5.401, 24.559], [2.039, 5.406, 24.598], [7.607, 3.658, 22.79], [2.338, 1.846, 19.287], [0.891, 0.151, 24.179], [6.179, 1.707, 20.198], [10.133, 3.65, 22.602], [2.04, 8.9, 24.598], [3.732, 0.228, 18.867], [4.84, 5.412, 24.54], [10.346, 0.134, 20.441], [3.471, 8.905, 23.064], [10.406, 3.65, 20.543], [2.408, 5.484, 19.227], [3.843, 8.899, 21.011], [4.842, 1.912, 24.542], [1.114, 0.327, 18.752], [10.133, 7.152, 22.602], [4.882, 7.157, 22.582], [1.357, 3.641, 19.143], [6.558, 3.761, 18.82], [8.724, 5.408, 23.086], [0.495, 8.854, 17.11], [8.723, 1.908, 23.086], [0.891, 7.153, 24.181], [7.609, 7.16, 22.791], [6.132, 0.16, 24.174], [4.84, 8.91, 24.538], [2.066, 8.903, 18.339], [0.892, 3.652, 24.181], [2.353, 0.152, 22.78], [4.881, 3.656, 22.586], [2.452, 5.046, 17.148], [7.828, 5.723, 17.104], [3.763, 5.383, 20.861], [6.133, 3.659, 24.173], [8.971, 1.927, 20.876], [3.568, 7.247, 18.992], [7.28, 5.41, 24.603], [3.723, 1.977, 20.891], [2.355, 3.656, 22.784], [10.096, 8.908, 24.558], [7.918, 8.808, 19.138], [6.24, 5.473, 20.646], [2.042, 1.902, 24.598], [6.218, 9.132, 20.114], [6.133, 7.16, 24.171], [9.038, 7.098, 19.046], [1.024, 5.482, 20.773], [4.964, 7.24, 20.384], [7.773, 5.368, 19.299], [1.012, 8.897, 20.347], [3.472, 1.905, 23.066], [7.283, 1.912, 24.608], [7.605, 0.162, 22.792], [5.167, 3.696, 20.415], [7.28, 8.911, 24.604], [3.471, 5.407, 23.066], [4.866, 0.128, 20.507], [2.352, 7.155, 22.779], [8.723, 8.911, 23.085], [8.988, 8.884, 20.922], [2.627, 2.24, 17.237], [4.515, 3.584, 16.149], [4.88, 0.158, 22.585], [10.1, 1.902, 24.555], [10.131, 0.148, 22.599], [10.458, 7.178, 20.51], [7.833, 2.075, 19.06], [9.543, 0.167, 15.967], [8.798, 0.113, 18.953], [7.755, 8.365, 13.113], [8.018, 6.324, 14.132], [5.513, 8.001, 12.229], [6.442, 7.079, 18.689], [5.662, 6.993, 16.054], [2.565, 0.929, 12.139], [3.813, 3.396, 13.51], [6.853, 3.644, 15.934], [7.815, 8.434, 17.022], [8.727, 7.502, 11.329], [3.311, 9.083, 16.71], [5.918, 4.717, 13.89], [1.71, 7.074, 14.975], [4.357, 0.656, 16.398], [10.34, 6.853, 16.541], [4.037, 7.888, 14.792], [9.905, 2.634, 12.429]]}, "structure_after_r2SCAN": {"cell_angstrom": [10.5, 10.5, 30.0], "elements": "Si O O O O O Si O O O O O Si Si O Si O O O Si O O O Si O Si Si Si O O Si Si O Si Si Si O O O Si Si O Si O O Si O O O O O Si O Si O O O O Si O Si O Si O O O O O O O O O O O O O O O Hf Hf O O O O O Hf Hf Hf Hf O O O O O O O Hf O Hf Hf O Hf O Hf Hf O O O O O Hf O O O O O O Hf O O O Hf O O Hf Hf O Hf O O Hf O Hf Hf O Hf O O O O O O Hf Hf Ba O La O O O O O Ba La O O O O O La La La La", "tags": "1101111100111111100001001000011101100010000010000010101010100010111001111112221212212121112122112122222122211121121221121211111222122122111222111111111111111111111", "positions_angstrom": [[1.824, 0.529, 13.482], [3.909, 4.074, 18.688], [5.498, 1.942, 7.961], [7.607, 2.086, 17.025], [0.32, 1.072, 13.631], [3.744, 7.284, 10.368], [2.478, 6.655, 9.61], [9.976, 8.485, 14.271], [8.62, 5.064, 6.861], [3.021, 6.167, 8.167], [5.149, 1.088, 12.328], [7.427, 5.394, 11.644], [4.878, 8.361, 10.765], [6.031, 0.745, 13.716], [2.003, 5.46, 10.6], [6.885, 7.33, 16.973], [9.113, 4.042, 18.862], [2.45, 4.68, 5.958], [6.457, 4.384, 8.19], [3.416, 8.642, 6.422], [3.221, 0.674, 7.601], [8.406, 5.86, 9.278], [1.993, 8.897, 7.218], [6.089, 3.212, 7.138], [8.213, 3.919, 13.778], [8.752, 9.887, 7.483], [2.376, 6.126, 6.652], [6.188, 8.374, 7.973], [5.011, 3.895, 6.135], [3.926, 1.764, 10.095], [0.959, 5.552, 11.846], [3.922, 0.713, 11.323], [9.232, 0.253, 6.184], [8.64, 6.13, 10.824], [0.933, 8.055, 13.731], [0.744, 7.982, 7.744], [3.233, 3.182, 7.954], [9.786, 8.64, 7.656], [1.17, 7.589, 9.286], [7.53, 5.58, 7.977], [8.826, 3.444, 6.762], [0.48, 1.343, 7.801], [0.002, 1.269, 6.241], [3.533, 9.895, 5.392], [9.953, 5.241, 11.288], [3.462, 3.5, 6.354], [7.404, 2.807, 6.291], [4.726, 8.61, 7.355], [8.807, 0.345, 8.802], [3.287, 2.171, 5.447], [5.769, 2.019, 14.67], [3.953, 1.818, 8.502], [1.903, 9.372, 13.457], [2.821, 0.724, 5.994], [2.781, 1.167, 14.595], [9.991, 2.781, 5.834], [7.581, 0.421, 13.426], [9.069, 2.975, 8.304], [7.322, 5.221, 13.266], [6.768, 6.92, 7.555], [9.789, 1.638, 8.861], [0.836, 6.633, 6.814], [3.285, 4.012, 17.101], [7.237, 9.408, 7.309], [4.036, 9.756, 10.722], [10.185, 1.914, 10.382], [1.013, 7.073, 12.433], [3.229, 7.18, 5.741], [1.272, 0.677, 5.48], [1.232, 4.326, 12.845], [5.334, 9.994, 14.527], [6.034, 8.459, 9.599], [0.979, 2.121, 20.74], [9.018, 5.676, 20.874], [1.106, 7.246, 18.575], [10.138, 5.718, 24.468], [2.081, 5.723, 24.507], [7.649, 3.975, 22.699], [2.344, 2.148, 19.211], [0.933, 0.468, 24.087], [6.197, 2.013, 20.088], [10.176, 3.967, 22.51], [2.082, 9.217, 24.507], [3.752, 0.564, 18.771], [4.883, 5.729, 24.448], [10.348, 0.452, 20.343], [3.514, 9.222, 22.972], [10.424, 3.964, 20.454], [2.43, 5.797, 19.151], [3.877, 9.215, 20.923], [4.884, 2.229, 24.45], [1.121, 0.627, 18.687], [10.175, 7.469, 22.511], [4.924, 7.474, 22.49], [1.381, 3.956, 19.092], [6.574, 4.077, 18.736], [8.766, 5.725, 22.995], [0.424, 9.155, 17.047], [8.766, 2.225, 22.994], [0.934, 7.47, 24.089], [7.652, 7.477, 22.699], [6.174, 0.477, 24.082], [4.883, 9.227, 24.446], [2.013, 9.205, 18.24], [0.935, 3.969, 24.089], [2.395, 0.469, 22.689], [4.923, 3.972, 22.494], [2.415, 5.357, 17.078], [7.883, 6.012, 17.026], [3.793, 5.678, 20.768], [6.176, 3.976, 24.082], [8.986, 2.24, 20.787], [3.59, 7.546, 18.918], [7.323, 5.727, 24.512], [3.745, 2.298, 20.807], [2.398, 3.972, 22.692], [10.139, 9.226, 24.466], [7.937, 9.118, 19.032], [6.269, 5.78, 20.572], [2.085, 2.219, 24.506], [6.221, 9.457, 19.965], [6.176, 7.477, 24.079], [9.055, 7.407, 18.956], [1.055, 5.802, 20.701], [4.988, 7.556, 20.28], [7.797, 5.672, 19.221], [1.009, 9.212, 20.292], [3.515, 2.222, 22.975], [7.326, 2.228, 24.517], [7.648, 0.479, 22.7], [5.18, 4.011, 20.304], [7.323, 9.228, 24.512], [3.514, 5.724, 22.974], [4.886, 0.445, 20.406], [2.395, 7.472, 22.687], [8.766, 9.228, 22.993], [8.986, 9.197, 20.828], [2.547, 2.56, 17.17], [4.415, 3.837, 16.003], [4.922, 0.475, 22.493], [10.143, 2.219, 24.463], [10.174, 0.466, 22.508], [10.476, 7.49, 20.42], [7.848, 2.394, 18.948], [9.372, 0.37, 15.803], [8.799, 0.425, 18.848], [7.771, 8.525, 12.928], [7.884, 6.522, 14.048], [5.471, 8.127, 12.234], [6.468, 7.362, 18.611], [5.644, 7.131, 16.033], [2.508, 1.013, 12.062], [3.766, 3.519, 13.309], [6.745, 3.952, 15.83], [7.781, 8.717, 16.918], [8.798, 7.663, 11.18], [3.242, 9.338, 16.641], [5.811, 4.908, 13.739], [1.686, 7.246, 14.922], [4.234, 0.95, 16.297], [10.334, 7.108, 16.474], [4.017, 8.067, 14.783], [9.835, 2.799, 12.37]]}, "run_times": ["melt and quench of 2 cells with the learned potential PET-MAD, 64 runs (163 atoms): 2,052 to 6,384 s each on 4 vCPUs (AMD EPYC, Intel Xeon).", "r²SCAN relaxation, 128 runs (163 atoms): 150 to 1,364 s each on 16 vCPUs (AMD EPYC, Intel Xeon).", "HSE06 single point, 4 runs (163 atoms): 572 to 714 s each on 16 vCPUs (AMD EPYC)."]}